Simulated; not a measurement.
{"formula": "MgB4O7", "space_group": "Cmcm", "property": "surface energy and band edges", "of": {"face": "(2 1 0)", "termination": "O (out of B3O6), with BO at 0.20 Å, B2O3 (out of B3O6) at 0.68 Å, Mg at 1.32 Å, BO3 (out of B3O6) at 2.12 Å, BO at 2.28 Å, B3O5 (out of B3O6) at 2.76 Å and Mg at 3.40 Å beneath it as cut"}, "method": {"name": "r²SCAN on a slab, with HSE06 for the band edges that are marked so", "program": "dft", "known_error": "In our tests on ten faces, ionisation energies were on average 0.4 eV off in HSE06 and 0.8 in r²SCAN, and up to 1.1 and 1.7 too low (MgO), and seven faces' affinities 0.3 and 0.4 eV off on average, and up to 0.9 and 1.2; the surface energy is untested."}, "notes": ["The band edges are the crystal's own, and leave out the face's states in the gap.", "The cut isn't flat, but goes round some atoms.", "The cut breaks 9.2 B–O (1.57 Å) and 4.6 Mg–O (2.03 Å) bonds per nm², for the two new faces together.", "The slab is bare and stoichiometric. A learned potential (PET-OMat) chose its cut and starting positions, from which r²SCAN relaxed it, with its middle held. A reconstruction may have been missed.", "The remaining notes are on the crystal's structure and ground state.", "The gap in r²SCAN is typically 20 to 30% too narrow, by our tests."], "caution": "Some of these results are doubtful; see the notes after them.", "values": {"surface_energy_J_per_m2": 0.84, "ionisation_energy_eV": 8.56, "electron_affinity_eV": 0.89, "ionisation_energy_hse06_eV": 9.47, "electron_affinity_hse06_eV": 0.54, "gap_at_face_eV": 5.41, "filled_surface_states_above_valence_top_eV": 1.12, "empty_surface_states_below_conduction_bottom_eV": 1.14, "tensile_surface_stress_averaged_over_directions_N_per_m": 2.1, "outer_atoms_move_out_from_slab_middle_A": {"O": -0.02}}, "structure": {"cell": {"a": 10.817, "b": 6.512, "c": 5.138}, "sites": [["Mg", "4c", 0, 0.2305, 0.25], ["B", "8e", 0.2968, 0, 0], ["B", "8g", 0.1174, 0.8045, 0.25], ["O", "4c", 0, 0.9181, 0.25], ["O", "8g", 0.219, 0.9761, 0.25], ["O", "16h", 0.1282, 0.3181, 0.5202]], "relaxed_in": "r²SCAN", "starting_structure": "a calculated one from the Alexandria database", "slab": {"atoms": 192, "thickness_A": 16.6, "surface_cell": {"a": 5.14, "b": 16.93, "gamma": 90.0}}}, "ground_state": {"method": "r²SCAN", "program": "dft", "energy_above_hull_meV_per_atom": 21, "magnetic_order": "none"}, "notes_on_the_results": {"notes": ["The face's states suggest that broken B–O bonds are left dangling, and a face that rebonds can have a far lower energy and other band edges.", "The gap is wider than any in our tests, so the band edges may be off by more than in those.", "Another cut of this face gives 0.92 J/m².", "The remaining notes are on the crystal's structure and ground state.", "The crystal lies 21 meV per atom above another structure of this formula, one from the Materials Project in space group Pbca."]}, "run_times": {"this_property": ["The learned potential PET-OMat, first guess at the structure, which DFT may not use (24 atoms): 13 s on 4 vCPUs (AMD EPYC).", "The learned potential PET-OMat, screening and relaxations of candidate slabs, 4 runs: from 3.3 min (at most 128 atoms, 1 face) to 13 min (at most 128 atoms, 13 faces) on 16 vCPUs (AMD EPYC), summing to 27 min.", "r²SCAN relaxation in a fixed cell, 8 runs (cell with vacuum): from 10 s (48 atoms, 12 k-points, 7 steps) to 1.7 min (192 atoms, 4 k-points, 8 steps) on 16 vCPUs, summing to 4.8 min.", "r²SCAN single point, 9 runs (cell with vacuum): from 8 s (48 atoms, 16 k-points) to 60 s (120 atoms, 8 k-points) on 16 vCPUs, summing to 4.8 min.", "r²SCAN single point, 6 runs: from 13 s (24 atoms, 80 k-points) to 38 s (48 atoms, 16 k-points, cell with vacuum) on 4 vCPUs (Intel Xeon), summing to 2.1 min.", "r²SCAN single point with band energies, 4 runs (cell with vacuum): from 44 s (72 atoms, 16 k-points, bands at 22 k-points) to 2.3 min (192 atoms, 8 k-points, bands at 18 k-points) on 16 vCPUs, summing to 5.4 min.", "r²SCAN single point with band energies, 2 runs (24 atoms, bands at 1 k-point): 7 s (36 k-points) and 8 s (48 k-points) on 4 vCPUs (Intel Xeon).", "HSE06 single point with band energies (24 atoms, 36 k-points, bands at 2 k-points): 13 s on 16 vCPUs (Intel Xeon).", "HSE06 single point, 4 runs (cell with vacuum): from 24 s (48 atoms, 6 k-points) to 3.8 min (120 atoms, 3 k-points) on 16 vCPUs (Intel Xeon), summing to 7.9 min.", "Together these used 13 vCPU-hours.", "These runs were for 4 cuts of its faces together."]}}